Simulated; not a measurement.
{"property": "formation energy and charge levels of a defect in a 2D semiconductor or insulator", "host": "monolayer PtSe₂ (1T)", "formula": "PtSe2", "defect": "W on a site of Pt beside a vacancy on a site of Se", "symbol": "W_Pt–v_Se", "series": ["Atoms on a site of Pt, beside a vacancy on a site of Se, in monolayer PtSe₂, with what is put in changing", "Monolayers with W on the site of a cation beside a vacancy on the site of an anion, with the host changing"], "method": "Plane-wave PAW DFT in our DFT code, on a free-standing monolayer that repeats only in its plane, with no symmetry and no vibrations. r²SCAN+rVV10 made 80 rough relaxations in a cell of 36 sites at one k-point, from different sites, remade bonds, random moves and net spins, and from the lowest neutral shapes among 120 relaxations in a learned potential. The search had no starts from the learned potential PET-MAD. In 3,051 other cases its starts gave a neutral form over 0.1 eV (4% of a typical gap) below the other first starts' in 1.0%, and such a form of another defect in 2.4%. That test covered only neutral states. r²SCAN+rVV10 relaxed the lowest few at each charge in the main cell of 75 sites at Γ, and HSE06, which has no dispersion here, relaxed the lowest few of those, and each charge's shape at the next. r²SCAN+rVV10 also tried HSE06's lowest. rev-vdW-DF2 relaxed only r²SCAN+rVV10's lowest, or failing that HSE06's. Each of these three functionals has its own lattice, which is held. Forces were brought under 0.025 eV/Å. The charges from −2 to +2 were tried. The screened hybrid is a single point on HSE06's structure. It is r²SCAN with a share of exact exchange that follows the sheet's calculated screening, from 6% at short range to 100% at long range. Spin–orbit coupling is only in the values that name it, which are single points with any moment along the normal. Each listed charge's lowest state in the main cell was tested by our DFT code's search for lower electronic states. A charged cell is corrected to a lone defect by our own form of the dielectric-slab correction (after Komsa and others, Phys. Rev. X 4, 031044), with r²SCAN+rVV10's static polarisabilities and the far atoms' potentials.", "lab_check_and_known_error": "This kind missed its lab check for levels, sites and ionisation energies, and passed it for the type of doping. The levels were measured by tunnelling in Mo and W dichalcogenides on substrates, while these sheets are free, and are themselves uncertain by 0.1 to 0.35 eV. With spin–orbit shifts added, HSE06's one-electron levels missed 21 measured depths by 0.30 eV on average (14% of the gap, against a mark of 10%), mostly by being shallower, and ordered 87% of clearly different pairs rightly. Its charge transition levels missed 12 by 0.29 eV (15%), the screened hybrid's by 0.27 (14%), and both ordered only 55% rightly. HSE06 had the measured type of doping in 24 of 26 cases, and the site, shape or spin in 10 of 14, some of them measured on thicker crystals, and two hosts' ionisation energies missed by 3% on average. Before doubtful measurements were set aside those were 25 of 29, 10 of 15 and, for three hosts, 6%. No formation energy was checked against a measurement. In r²SCAN+rVV10, and mostly in Mo and W dichalcogenides, a cell about twice as large moved formation energies and levels by 0.02 eV on average (under 1% of the mean energy or gap), though a shallow carrier's can move by 0.2. In that functional VASP repeated 49 formation energies to 0.02 eV on average (0.7% of their mean size), and 99 levels to under 0.01 eV (0.3% of the gap). In 59 cases from across this kind, a search with three times the starts found an HSE06 state that was over 0.1 eV lower (4% of a typical gap) at 10 of 195 charges, by up to 0.85 eV, though at none in a Mo or W dichalcogenide.", "definitions": "A defect counts as named while its guests stay near their sites and no other atom leaves its own by most of a bond. Other defects of the same atoms, such as swaps, weren't searched in full. Charge transition levels are thermodynamic, between the lowest shapes and spins found at each charge, and include the weakly screened energy of charging a sheet in vacuum. Of the band gaps, only the screened hybrid's and G₀W₀'s have that energy too, so a level just beyond another method's edge (a negative depth) can be inside a free sheet's gap. The screened hybrid's depths can be a few tenths of an eV too large, as its gap is mostly wider than G₀W₀'s and lacks spin–orbit coupling. A substrate or a dielectric would narrow the gap, and make donors and acceptors shallower. A carrier spreads over the cell if its mean weight on the outer half of the atoms is over 60% of that on all. A charge that is only such a carrier isn't counted, and a method that doesn't hold a charge has no value for its levels. A defect that is positive at mid-gap acts as a donor, and one that is negative as an acceptor, while a neutral one may still be a deep trap. There two charges are given where a level lies within 0.1 eV, and a neutral defect's spread carrier counts as given up. The screening length is 2π times the in-plane polarisability. One-electron levels are Kohn–Sham eigenvalues above that method's valence band, aligned by the far atoms with no charge correction. They're among the ten bands on either side of the last filled one, less those that spread over the cell. Without spin or spin–orbit coupling each holds two electrons. HSE06's solid reservoirs have r²SCAN+rVV10's cells, which are scaled to its own minimum unless they hold layers, chains or molecules. In a limit that is rich in one of the host's elements, the monolayer sets the other's, and no further compound is considered. A method in which the monolayer is unstable against its elements has no such limits. Heights count from the bent sheet, and nearest atoms are in Å from the defect's middle, with z along the normal. Moments are Hirshfeld's. A small v is a vacancy.", "notes": ["HSE06 suits metals poorly, so its formation energies that rest on metallic Pt are less sure, though the levels don't rest on that. In HSE06, r²SCAN+rVV10 and rev-vdW-DF2 that metal has a cohesion of about 4.9, 6.1 and 5.9 eV an atom.", "W_Pt–v_Se(+2) has another spin within 0.05 eV in HSE06, so its spin is undecided.", "W_Pt–v_Se(+2) fits the model of its charge poorly, so its correction is less sure.", "W_Pt–v_Se(+1) has opposed moments in HSE06, which favours them, so it may be a broken-symmetry stand-in for the true spin state. Its largest moment is 0.8 μB there, and 0.8 in r²SCAN+rVV10.", "W_Pt–v_Se(0) has opposed moments in HSE06, which favours them, so it may be a broken-symmetry stand-in for the true spin state. Its largest moment is 1.2 μB there, and 1.0 in r²SCAN+rVV10.", "In the screened hybrid the charge +2 is stable over less than 0.15 eV, which is within the method's error."], "host_values": {"lattice_constants_Å": {"HSE06": [3.692], "r²SCAN+rVV10": [3.684], "rev-vdW-DF2": [3.719]}, "bonds_in_HSE06_Å": {"Pt–Se": [2.5]}, "band_gap_eV": {"HSE06": 1.98, "screened hybrid": 2.47, "r²SCAN+rVV10": 1.57, "rev-vdW-DF2": 1.3, "r²SCAN+rVV10 with spin–orbit coupling": 1.4, "G₀W₀ from r²SCAN, on HSE06's structure": 2.35}, "valence_band_from_the_vacuum_eV": {"HSE06": -6.13, "screened hybrid": -6.44, "r²SCAN+rVV10": -5.95, "rev-vdW-DF2": -5.86, "r²SCAN+rVV10 with spin–orbit coupling": -5.75}, "static_screening_length_in_r²SCAN+rVV10_Å": 45.9, "formation_energy_eV_per_formula_unit": {"HSE06": -1.55, "r²SCAN+rVV10": -1.06, "rev-vdW-DF2": -0.88}}, "formation_energy_when_neutral_eV": {"caution": "Some of these results are doubtful; see the notes after them.", "from bcc W, fcc Pt and solid Se (P3_121)": {"HSE06": 3.41, "r²SCAN+rVV10": 3.2, "rev-vdW-DF2": 3.01}, "on the two limits": "They are lower bounds, since a guest's own compounds with the host's elements may form first, which can raise them by several eV.", "Pt-rich, with W from bcc W": {"HSE06": 2.64, "r²SCAN+rVV10": 2.67, "rev-vdW-DF2": 2.57}, "Se-rich, with W from bcc W": {"HSE06": 1.86, "r²SCAN+rVV10": 2.13, "rev-vdW-DF2": 2.13}, "notes_on_the_results": {"caution": ["The defect overlaps its images, so this value depends on the cell's size. In r²SCAN+rVV10 it moves by +0.20 eV from Γ to the zone's boundary."]}}, "energy_to_part_it_into_its_two_neutral_defects_eV": {"HSE06": 0.15, "r²SCAN+rVV10": 0.16, "rev-vdW-DF2": 0.24}, "charge_with_the_Fermi_level_at_mid_gap": {"HSE06": "+1 or 0", "screened hybrid": "+1 or 0", "r²SCAN+rVV10": "+1 or 0", "rev-vdW-DF2": "+1 or 0"}, "charges_stable_within_the_gap": {"HSE06": [1, 0, -1], "screened hybrid": [2, 1, 0, -1]}, "charge_transition_levels": [{"transition": "(+2/+1)", "from_the_vacuum_eV": {"HSE06": -6.3, "screened hybrid": -6.31, "r²SCAN+rVV10": -6.31, "rev-vdW-DF2": -6.34, "r²SCAN+rVV10 with spin–orbit coupling": -6.3}, "above_the_valence_band_eV": {"HSE06": -0.16, "screened hybrid": 0.13, "r²SCAN+rVV10": -0.36, "rev-vdW-DF2": -0.48, "r²SCAN+rVV10 with spin–orbit coupling": -0.54}, "below_the_conduction_band_eV": {"HSE06": 2.14, "screened hybrid": 2.34, "r²SCAN+rVV10": 1.93, "rev-vdW-DF2": 1.79, "r²SCAN+rVV10 with spin–orbit coupling": 1.94}}, {"transition": "(+1/0)", "from_the_vacuum_eV": {"HSE06": -5.23, "screened hybrid": -5.27, "r²SCAN+rVV10": -5.24, "rev-vdW-DF2": -5.24, "r²SCAN+rVV10 with spin–orbit coupling": -5.23}, "above_the_valence_band_eV": {"HSE06": 0.91, "screened hybrid": 1.17, "r²SCAN+rVV10": 0.71, "rev-vdW-DF2": 0.62, "r²SCAN+rVV10 with spin–orbit coupling": 0.52}, "below_the_conduction_band_eV": {"HSE06": 1.07, "screened hybrid": 1.3, "r²SCAN+rVV10": 0.87, "rev-vdW-DF2": 0.68, "r²SCAN+rVV10 with spin–orbit coupling": 0.88}}, {"transition": "(0/-1)", "from_the_vacuum_eV": {"HSE06": -4.53, "screened hybrid": -4.49, "r²SCAN+rVV10": -4.44, "rev-vdW-DF2": -4.31, "r²SCAN+rVV10 with spin–orbit coupling": -4.47}, "above_the_valence_band_eV": {"HSE06": 1.6, "screened hybrid": 1.95, "r²SCAN+rVV10": 1.51, "rev-vdW-DF2": 1.55, "r²SCAN+rVV10 with spin–orbit coupling": 1.28}, "below_the_conduction_band_eV": {"HSE06": 0.38, "screened hybrid": 0.52, "r²SCAN+rVV10": 0.07, "rev-vdW-DF2": -0.25, "r²SCAN+rVV10 with spin–orbit coupling": 0.12}}, {"transition": "(-1/-2)", "from_the_vacuum_eV": {"HSE06": -3.78, "screened hybrid": -3.79, "r²SCAN+rVV10": -3.75, "rev-vdW-DF2": -3.84, "r²SCAN+rVV10 with spin–orbit coupling": -3.72}, "above_the_valence_band_eV": {"HSE06": 2.35, "screened hybrid": 2.65, "r²SCAN+rVV10": 2.2, "rev-vdW-DF2": 2.03, "r²SCAN+rVV10 with spin–orbit coupling": 2.03}, "below_the_conduction_band_eV": {"HSE06": -0.37, "screened hybrid": -0.18, "r²SCAN+rVV10": -0.63, "rev-vdW-DF2": -0.72, "r²SCAN+rVV10 with spin–orbit coupling": -0.64}}], "agreement_of_the_methods": "HSE06, r²SCAN+rVV10 and rev-vdW-DF2 agree on the sign of the formation energy from the elements, and span 0.40 eV, or 12% of the largest. HSE06, screened hybrid, r²SCAN+rVV10 and rev-vdW-DF2 agree on its charge at mid-gap, though a level lies close to there. From the vacuum, the 4 functionals' (+2/+1) levels span 0.04 eV, or 2% of HSE06's gap. From the vacuum, the 4 functionals' (+1/0) levels span 0.04 eV, or 2% of HSE06's gap. From the vacuum, the 4 functionals' (0/-1) levels span 0.22 eV, or 11% of HSE06's gap. From the vacuum, the 4 functionals' (-1/-2) levels span 0.09 eV, or 5% of HSE06's gap.", "states": [{"charge": 2, "method": "HSE06", "net_spin_μB": 2, "structure": "One W lies 0.33 Å along the normal and 0.60 Å sideways from a site of Pt, with 5 Se at 2.35, 2.50 (×2) and 2.52 (×2) Å and 2 Pt at 3.17 Å. A site of Se is empty, and around it Pt–Pt is 3.57 Å, against 3.69 Å in the perfect sheet. The two sites are 2.50 Å apart.", "largest_moments_μB": ["W 0.84", "Se 0.19", "Se 0.18", "Pt 0.16", "Pt 0.16"], "Bader_charges_e": ["W +1.41"], "one_electron_levels_in_the_gap_eV": {"HSE06": ["0.40: up, filled, 65% on Se, 33% on Pt", "1.24: up, empty, 57% on Se, 42% on Pt", "1.40: up, empty, 53% on Se, 25% on Pt, 22% on W", "1.74: up, empty, 57% on Se, 31% on Pt, 12% on W", "1.93: up, empty, 57% on Se, 35% on Pt, 8% on W", "1.07: down, empty, 61% on Se, 35% on Pt", "1.56: down, empty, 53% on Se, 31% on Pt, 16% on W", "1.69: down, empty, 59% on Se, 37% on Pt", "1.73: down, empty, 44% on Se, 31% on W, 25% on Pt", "1.87: down, empty, 59% on Se, 39% on Pt"], "r²SCAN+rVV10 with spin–orbit coupling": ["0.04: filled", "0.15: filled", "0.45: empty", "0.74: empty", "0.84: empty", "0.94: empty", "1.06 (×2): empty", "1.14: empty", "1.21: empty", "1.32: empty", "1.38 (×2): empty"]}, "charge_correction_eV": 2.9, "nearest_atoms": ["W 0.00 -1.37 -0.39", "Se 0.00 -3.24 -1.82", "Se 1.73 0.24 -1.27", "Se -1.73 0.24 -1.28", "Se 1.78 -1.85 1.29", "Se -1.78 -1.85 1.29", "Pt 1.79 2.44 -0.04", "Pt -1.79 2.44 -0.04", "Pt -1.81 -3.95 -0.12", "Pt 1.81 -3.95 -0.12", "Se 0.00 3.51 -1.33", "Se -3.60 1.36 1.30", "Se 3.60 1.36 1.30", "Se -1.82 4.51 1.27", "Se 1.82 4.51 1.27", "Pt 3.65 -0.77 0.00", "Pt -3.65 -0.77 0.00"], "next_states_found": [{"higher_by_eV": {"HSE06": 0.01}, "net_spin_μB": 0, "structure": "One W lies 0.34 Å along the normal and 0.60 Å sideways from a site of Pt, with 5 Se at 2.35, 2.50 (×2) and 2.52 (×2) Å and 2 Pt at 3.17 Å. A site of Se is empty, and around it Pt–Pt is 3.57 Å, against 3.69 Å in the perfect sheet. The two sites are 2.50 Å apart. Its moments are opposed (a broken-symmetry state), so this isn't a true gap between multiplets."}]}, {"charge": 1, "method": "HSE06", "net_spin_μB": 1, "structure": "One W lies 0.33 Å along the normal and 0.58 Å sideways from a site of Pt, with 5 Se at 2.36 and 2.51 (×4) Å and 2 Pt at 3.18 Å. A site of Se is empty, and around it Pt–Pt is 3.59 Å, against 3.69 Å in the perfect sheet. The two sites are 2.50 Å apart.", "largest_moments_μB": ["W 0.83", "Se -0.34", "Se 0.33", "Pt 0.30", "Pt -0.30"], "Bader_charges_e": ["W +1.41"], "one_electron_levels_in_the_gap_eV": {"HSE06": ["0.02: up, filled, 57% on Se, 26% on W, 16% on Pt", "0.46: up, filled, 65% on Se, 33% on Pt", "1.42: up, empty, 55% on Se, 25% on Pt, 19% on W", "1.67: up, empty, 57% on Se, 34% on Pt, 9% on W", "1.81: up, empty, 55% on Se, 38% on Pt, 7% on W", "0.46: down, filled, 66% on Se, 33% on Pt", "1.52: down, empty, 57% on Se, 29% on Pt, 15% on W", "1.68: down, empty, 50% on Se, 33% on Pt, 18% on W", "1.74: down, empty, 53% on Se, 31% on Pt, 17% on W", "1.85: down, empty, 56% on Se, 38% on Pt, 5% on W"], "r²SCAN+rVV10 with spin–orbit coupling": ["0.10: filled", "0.41 (×2): filled", "0.89: empty", "0.97: empty", "1.03 (×2): empty", "1.12: empty", "1.20 (×2): empty", "1.33: empty", "1.39 (×2): empty"]}, "charge_correction_eV": 0.74, "nearest_atoms": ["W 0.00 -1.36 -0.40", "Se 0.00 -3.25 -1.81", "Se 1.73 0.23 -1.27", "Se -1.73 0.24 -1.27", "Se 1.78 -1.84 1.29", "Se -1.78 -1.85 1.29", "Pt 1.79 2.42 -0.04", "Pt -1.79 2.43 -0.04", "Pt -1.81 -3.96 -0.11", "Pt 1.81 -3.95 -0.11", "Se 0.00 3.49 -1.31", "Se 3.62 1.37 1.28", "Se -3.62 1.36 1.28", "Se 1.84 4.50 1.26", "Se -1.83 4.51 1.26", "Pt -3.65 -0.77 -0.01", "Pt 3.66 -0.77 0.00"], "next_states_found": [{"higher_by_eV": {"HSE06": 0.13}, "net_spin_μB": 3, "structure": "One W lies 0.32 Å along the normal and 0.60 Å sideways from a site of Pt, with 5 Se at 2.36 and 2.50 (×4) Å and 2 Pt at 3.17 Å. A site of Se is empty, and around it Pt–Pt is 3.65 Å, against 3.69 Å in the perfect sheet. The two sites are 2.50 Å apart."}]}, {"charge": 0, "method": "HSE06", "net_spin_μB": 2, "structure": "One W lies 0.28 Å along the normal and 0.63 Å sideways from a site of Pt, with 5 Se at 2.35, 2.50 (×2) and 2.55 (×2) Å and 2 Pt at 3.13 Å. A site of Se is empty, and around it Pt–Pt is 3.60 Å, against 3.69 Å in the perfect sheet. The two sites are 2.50 Å apart.", "largest_moments_μB": ["W 1.18", "Pt 0.36", "Se 0.35", "Se -0.34", "Pt -0.30", "Pt 0.09", "Se 0.08"], "Bader_charges_e": ["W +1.36"], "one_electron_levels_in_the_gap_eV": {"HSE06": ["0.14: up, filled, 47% on Se, 37% on W, 16% on Pt", "0.45: up, filled, 66% on Se, 32% on Pt", "1.05: up, filled, 55% on Se, 23% on Pt, 22% on W", "1.68: up, empty, 60% on Se, 35% on Pt, 6% on W", "1.85: up, empty, 56% on Se, 42% on Pt", "0.50: down, filled, 65% on Se, 34% on Pt", "1.71: down, empty, 58% on Se, 34% on Pt, 8% on W", "1.82: down, empty, 54% on Se, 38% on Pt, 8% on W", "1.89: down, empty, 57% on Se, 35% on Pt, 9% on W"], "r²SCAN+rVV10 with spin–orbit coupling": ["0.19: filled", "0.37: filled", "0.47: filled", "0.81: filled", "1.07: empty", "1.11: empty", "1.19: empty", "1.25 (×2): empty", "1.32: empty"]}, "nearest_atoms": ["W 0.00 -1.38 -0.33", "Se -0.01 -3.21 -1.81", "Se 1.74 0.26 -1.25", "Se -1.74 0.25 -1.25", "Pt -1.80 2.43 -0.01", "Pt 1.80 2.43 -0.02", "Se 1.81 -1.82 1.34", "Se -1.82 -1.83 1.33", "Pt 1.82 -3.91 -0.11", "Pt -1.82 -3.92 -0.11", "Se 0.00 3.48 -1.28", "Se 3.64 1.39 1.30", "Se -3.63 1.38 1.30", "Se -1.83 4.54 1.28", "Se 1.84 4.53 1.27", "Pt 3.66 -0.75 0.01", "Pt -3.66 -0.75 0.01"], "next_states_found": [{"higher_by_eV": {"HSE06": 0.02}, "net_spin_μB": 2, "structure": "One W lies 0.30 Å along the normal and 0.37 Å sideways from a site of Pt, with 5 Se at 2.40, 2.51 (×2), 2.53 and 2.62 Å and 2 Pt at 3.26 and 3.53 Å. A site of Se is empty, and around it Pt–Pt is 3.61 Å, against 3.69 Å in the perfect sheet. The two sites are 2.50 Å apart. Its moments are opposed (a broken-symmetry state), so this isn't a true gap between multiplets."}, {"higher_by_eV": {"HSE06": 0.05}, "net_spin_μB": 0, "structure": "One W lies 0.28 Å along the normal and 0.61 Å sideways from a site of Pt, with 5 Se at 2.35, 2.50 (×2) and 2.55 (×2) Å and 2 Pt at 3.14 Å. A site of Se is empty, and around it Pt–Pt is 3.64 Å, against 3.69 Å in the perfect sheet. The two sites are 2.50 Å apart. Its moments are opposed (a broken-symmetry state), so this isn't a true gap between multiplets."}]}, {"charge": -1, "method": "HSE06", "net_spin_μB": 3, "structure": "One W lies 0.14 Å along the normal from a site of Pt, with 5 Se at 2.51, 2.54 (×2) and 2.62 (×2) Å. A site of Se is empty, and around it Pt–Pt is 3.62 Å, against 3.69 Å in the perfect sheet. The two sites are 2.50 Å apart.", "largest_moments_μB": ["W 2.23", "Pt 0.26", "Se 0.25", "Se -0.23", "Pt -0.19", "Se 0.06", "Pt 0.06"], "Bader_charges_e": ["W +1.25"], "one_electron_levels_in_the_gap_eV": {"HSE06": ["0.43: up, filled, 60% on Se, 21% on Pt, 19% on W", "0.53: up, filled, 41% on Se, 39% on W, 21% on Pt", "0.61: up, filled, 45% on Se, 37% on W, 18% on Pt", "0.72: up, filled, 45% on Se, 38% on W, 17% on Pt", "1.82: up, empty, 54% on Se, 40% on Pt, 5% on W", "0.58: down, filled, 64% on Se, 33% on Pt", "1.70: down, empty, 55% on Se, 41% on Pt"], "r²SCAN+rVV10 with spin–orbit coupling": ["0.30: filled", "0.42: filled", "0.50 (×2): filled", "0.67: filled", "1.11: empty", "1.27: empty"]}, "charge_correction_eV": 0.75, "nearest_atoms": ["W -0.01 -1.04 -0.19", "Se 1.87 -2.11 1.29", "Se -1.87 -2.11 1.30", "Se 0.02 -3.26 -1.36", "Se -1.92 0.02 -1.45", "Pt -1.81 2.10 -0.11", "Pt 1.81 2.08 -0.14", "Se 1.92 0.00 -1.47", "Se 0.00 3.16 -1.37", "Se 1.82 4.17 1.23", "Se 3.63 1.05 1.21", "Se -1.81 4.19 1.24", "Se -3.63 1.05 1.24", "Pt -1.83 -4.27 -0.01", "Pt 1.85 -4.27 0.00", "Pt -3.69 -1.08 -0.05", "Pt 3.70 -1.08 -0.06"], "next_states_found": [{"higher_by_eV": {"HSE06": 0.12}, "net_spin_μB": 1, "structure": "One W lies 0.35 Å along the normal and 0.60 Å sideways from a site of Pt, with 5 Se at 2.33, 2.51 (×3) and 2.54 Å and 2 Pt at 3.14 and 3.17 Å. A site of Se is empty, and around it Pt–Pt is 3.56 Å, against 3.69 Å in the perfect sheet. The two sites are 2.50 Å apart. Of the host's atoms, these have drawn apart: Pt–Se from 2.50 to 3.08 Å. Its moments are opposed (a broken-symmetry state), so this isn't a true gap between multiplets."}, {"higher_by_eV": {"HSE06": 0.17}, "net_spin_μB": 1, "structure": "One W lies 0.15 Å along the normal from a site of Pt, with 5 Se at 2.49, 2.53 (×2) and 2.62 (×2) Å. A site of Se is empty, and around it Pt–Pt is 3.71 Å, against 3.69 Å in the perfect sheet. The two sites are 2.50 Å apart. Its moments are opposed (a broken-symmetry state), so this isn't a true gap between multiplets."}]}, {"charge": -2, "method": "HSE06", "net_spin_μB": 2, "structure": "One W lies 0.07 Å along the normal and 0.19 Å sideways from a site of Pt, with 5 Se at 2.52 (×2), 2.55 and 2.64 (×2) Å and 2 Pt at 3.46 Å. A site of Se is empty, and around it Pt–Pt is 3.65 Å, against 3.69 Å in the perfect sheet. The two sites are 2.50 Å apart.", "largest_moments_μB": ["W 2.25", "Se -0.20", "Se -0.20", "Pt -0.17", "Pt -0.17", "Pt 0.05", "Pt 0.05"], "Bader_charges_e": ["W +1.23"], "one_electron_levels_in_the_gap_eV": {"HSE06": ["0.06: up, filled, 83% on Se, 15% on Pt", "0.50: up, filled, 47% on W, 40% on Se, 14% on Pt", "0.64: up, filled, 44% on Se, 40% on W, 16% on Pt", "0.68: up, filled, 41% on W, 40% on Se, 20% on Pt", "0.93: up, filled, 58% on Se, 29% on Pt, 13% on W", "0.06: down, filled, 83% on Se, 15% on Pt", "0.49: down, filled, 67% on Se, 30% on Pt", "0.98: down, filled, 61% on Se, 37% on Pt"], "r²SCAN+rVV10 with spin–orbit coupling": ["0.04 (×2): filled", "0.39: filled", "0.47: filled", "0.52: filled", "0.67: filled", "0.71: filled", "0.90: filled"]}, "charge_correction_eV": 3.0, "nearest_atoms": ["W 0.00 -0.97 -0.14", "Se 0.00 -3.25 -1.29", "Se 1.88 -2.14 1.31", "Se -1.88 -2.14 1.31", "Se 1.94 -0.09 -1.49", "Se -1.94 -0.09 -1.49", "Pt 1.82 1.97 -0.15", "Pt -1.82 1.97 -0.15", "Se 0.00 3.03 -1.38", "Se 1.82 4.07 1.19", "Se -1.82 4.07 1.19", "Pt -1.84 -4.31 0.03", "Pt 1.84 -4.31 0.03", "Se 3.65 0.98 1.19", "Se -3.65 0.98 1.19", "Pt 3.71 -1.15 -0.07", "Pt -3.71 -1.15 -0.07"], "next_states_found": [{"higher_by_eV": {"HSE06": 0.17}, "net_spin_μB": 4, "structure": "One W lies 0.15 Å along the normal from a site of Pt, with 5 Se at 2.49, 2.54 (×2) and 2.62 (×2) Å. A site of Se is empty, and around it Pt–Pt is 3.60 Å, against 3.69 Å in the perfect sheet. The two sites are 2.50 Å apart."}, {"higher_by_eV": {"HSE06": 0.86}, "net_spin_μB": 0, "structure": "One W lies 0.24 Å along the normal and 0.27 Å sideways from a site of Pt, with 5 Se at 2.42, 2.47, 2.49, 2.53 and 2.73 Å and 2 Pt at 3.40 and 3.42 Å. A site of Se is empty, and around it Pt–Pt is 3.65 Å, against 3.69 Å in the perfect sheet. The two sites are 2.50 Å apart."}]}], "lowest_neutral_shapes_of_the_search": [{"method": "r²SCAN+rVV10, roughly, in the small cell", "above_the_lowest_eV": 0.0, "net_spin_μB": 2, "structure": "One W lies 0.28 Å along the normal and 0.60 Å sideways from a site of Pt, with 5 Se at 2.35, 2.51 (×2) and 2.54 (×2) Å and 2 Pt at 3.14 and 3.17 Å. A site of Se is empty, and around it Pt–Pt is 3.55 Å, against 3.68 Å in the perfect sheet. The two sites are 2.50 Å apart."}, {"method": "r²SCAN+rVV10, roughly, in the small cell", "above_the_lowest_eV": 0.11, "net_spin_μB": 2, "structure": "One W lies 0.26 Å along the normal and 0.40 Å sideways from a site of Pt, with 5 Se at 2.39, 2.51, 2.53 (×2) and 2.62 Å and 2 Pt at 3.23 and 3.47 Å. A site of Se is empty, and around it Pt–Pt is 3.55 Å, against 3.68 Å in the perfect sheet. The two sites are 2.51 Å apart."}], "run_times": ["r²SCAN+rVV10 single point in our DFT code (36 atoms): 16 s on 4 vCPUs (AMD EPYC).", "r²SCAN+rVV10 rough relaxations of the search, up to eight in turn, in our DFT code, 18 runs (35 atoms): 55 to 1,371 s each on 4 vCPUs (AMD EPYC 9755).", "relaxations with a learned potential, and not DFT (35 atoms): 6 s on one shared H100.", "r²SCAN+rVV10 single point in our DFT code, 7 runs (74 to 75 atoms): 33 to 345 s each on 16 vCPUs (AMD EPYC, AMD EPYC 9755).", "r²SCAN+rVV10 relaxation in our DFT code, 17 runs (74 atoms): 135 to 876 s each on 16 vCPUs (AMD EPYC 9755, Intel Xeon 6975P-C).", "HSE06 single point in our DFT code (75 atoms): 15 s on one H200.", "HSE06 relaxation in our DFT code, 22 runs (74 atoms): 11 to 33 s each on one H100.", "HSE06 search for a lower electronic state in our DFT code, 6 runs (74 atoms): 27 to 38 s each on one H100.", "r²SCAN+rVV10 search for a lower electronic state in our DFT code, 9 runs (74 atoms): 338 to 1,937 s each on 16 vCPUs (AMD EPYC 9755, Intel Xeon 6975P-C).", "screened hybrid single point in our DFT code (75 atoms): 23 s on one H200.", "screened hybrid single point with a search for a lower electronic state in our DFT code, 5 runs (74 atoms): 84 to 112 s each on one H100.", "rev-vdW-DF2 single point in our DFT code (75 atoms): 21 s on 16 vCPUs (AMD EPYC).", "rev-vdW-DF2 relaxation with a search for a lower electronic state in our DFT code, 5 runs (74 atoms): 148 to 271 s each on 16 vCPUs (AMD EPYC 9755, Intel Xeon 6975P-C).", "r²SCAN+rVV10 spin–orbit single point in our DFT code (75 atoms): 12 s on one H100.", "r²SCAN+rVV10 spin–orbit single point with a search for a lower electronic state in our DFT code, 5 runs (74 atoms): 30 to 43 s each on one H100."]}